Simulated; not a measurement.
{"formula": "YCo3B2", "space_group": "P6/mmm", "property": "relaxed structure and ground state", "method": {"name": "revPBE+D3", "program": "dft", "in_general": "The crystal is relaxed with density functional theory in a plane-wave PAW code, using revPBE+D3, with spin. That is revPBE, a GGA functional, with the D3(BJ) correction for dispersion forces. DFT starts from a learned potential's guess (PET-MAD or PET-OMat) where that lies near the starting structure, and from the starting structure too where the guess goes far. A few collinear magnetic orders are tried wherever a moment survives, and the relaxation keeps the starting symmetry unless such an order lowers it. All this is at 0 K, for perfectly ordered crystals, without zero-point energy, spin–orbit coupling or a Hubbard U."}, "structure": {"cell": {"a": 4.949, "c": 2.966}, "sites": [["Y", "1a", 0, 0, 0], ["Co", "3g", 0.5, 0, 0.5], ["B", "2c", "1/3", "2/3", 0]], "relaxed_in": "revPBE+D3", "starting_structure": "a measured one from the Crystallography Open Database", "before_relaxation": {"space_group": "P6/mmm", "cell": {"a": 5.051, "c": 3.035}, "sites": [["Y", "1a", 0, 0, 0], ["Co", "3g", 0.5, 0, 0.5], ["B", "2c", "1/3", "2/3", 0]]}}, "values": {"volume_Å3_per_atom": 10.48, "density_g_per_cm3": 7.58, "formation_energy_eV_per_atom": -0.557, "band_gap_eV": 0.0, "magnetic_order": "none"}, "measured": ["Measured at an unlisted temperature: a = 5.051 Å and c = 3.035 Å (Ido et al., Journal of Applied Physics, 1994; COD 1510628). The relaxed volume is 6.2% smaller."], "notes_on_the_results": {"notes": ["Relaxed YCo₃B₂: space group P6/mmm, 6 atoms in the primitive cell, 10.48 Å³ per atom, 7.58 g/cm³", "Neighbours: Y has 6 B at 2.86 Å, 12 Co at 2.88 Å and 2 Y at 2.97 Å. Co has 4 B at 2.06 Å, 4 Co at 2.47 Å and 4 Y at 2.88 Å. B has 6 Co at 2.06 Å and 3 Y at 2.86 Å [BCo₆Y₃ tricapped trigonal prism].", "Formation energy: −0.557 eV per atom, from hcp Y (space group P6_3/mmc), ferromagnetic hcp Co (space group P6_3/mmc) and α-rhombohedral B (space group R-3m).", "Magnetism: no moments. No lower state came from starting with parallel or opposed spins.", "Band gap (revPBE+D3): none, so it is a metal. The density of states at the Fermi level, averaged over about 0.1 eV, is 0.50 per eV per atom."]}, "run_times": {"this_calculation": ["revPBE+D3 single point, 12 runs: from 4 s (6 atoms, 588 k-points, light settings) to 25 s (12 atoms, 288 k-points, spin-polarised, light settings) on 4 vCPUs, summing to 2.0 min.", "revPBE+D3 relaxation, 2 runs (6 atoms): 8 s (1,700 k-points, 4 steps) and 9 s (768 k-points, 6 steps) on 4 vCPUs.", "revPBE+D3 single point with band energies (6 atoms, 832 k-points, bands at 272 k-points): 14 s on 4 vCPUs (Intel Xeon).", "s-dftd3, D3 dispersion energies at several volumes (6 atoms): 1 s on 4 vCPUs (Intel Xeon).", "Together these used 10 vCPU-minutes."]}}